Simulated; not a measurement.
{"formula": "Cr2MnZnN", "space_group": "Amm2", "property": "altermagnetism and spin splitting", "method": {"name": "r²SCAN", "program": "dft", "known_error": "Its classing of a given order agreed with a second analysis for all 137 antiferromagnets in our tests, so it is as sure as the calculated order and structure."}, "notes": ["In the calculated order, spins are opposed in all of the Cr–Mn pairs at 2.73 Å and in all of the Cr–Cr pairs at 2.74 Å. The real crystal's pattern can be another.", "The remaining notes are on the crystal's structure and ground state.", "r²SCAN can give a metal moments that are too large, or that the real one lacks, and can choose the wrong order.", "r²SCAN's large moments on Cr made several metals' volumes over 5% too large in our tests.", "r²SCAN puts the magnetic metals Cr, Fe and Co too low in energy beside many of their compounds, so this crystal's energy above the hull may be too high."], "caution": "The crystal's structure or ground state is in some doubt; see the notes after the results.", "values": {"is_altermagnet": false, "largest_spin_moment_within_a_sphere_μB": 3.19}, "structure": {"cell": {"a": 3.957, "b": 5.778, "c": 5.484}, "sites": [["Cr", "4d", 0, 0.2482, 0], ["Mn", "2b", 0.5, 0, 0.2237], ["Zn", "2b", 0.5, 0, 0.735], ["N", "2a", 0, 0, 0.2525]], "relaxed_in": "r²SCAN", "starting_structure": "a calculated one from the Alexandria database"}, "ground_state": {"method": "r²SCAN", "program": "dft", "energy_above_hull_meV_per_atom": 48, "magnetic_order": "antiferromagnetic"}, "notes_on_the_results": {"notes": ["It isn't an altermagnet, since a translation takes one spin's atoms to the other's, which makes the two spins' bands the same at every k-point. None of the orders that were searched is one.", "The remaining notes are on the crystal's structure and ground state.", "The crystal's relaxation began in space group P4/mmm with 5 atoms in the primitive cell, and didn't keep that symmetry.", "The ground state's bands, in r²SCAN, touch or overlap only slightly, and that functional can close a real gap."]}}